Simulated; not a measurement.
{"formula": "K2PaPuSe4", "space_group": "P2/m", "property": "Bader charges", "method": {"name": "r²SCAN+rVV10, with Bader's analysis of the density", "program": "our DFT code", "known_error": "In our tests on over 100 crystals, our DFT code's and VASP's mean charges of an element differed by 0.01 e in the median, and by about 0.3 e at most, in perchlorates, where our DFT code's match a calculation with all the electrons."}, "notes": ["A Bader charge is not an oxidation state: in a salt it's usually smaller, and in an alloy it also counts how the atoms share the space.", "Our own script averages the atoms' charges, and gives any maximum of the density on a bond between two like atoms of a non-metal or metalloid to those atoms.", "Electrons between the atoms, as in an electride, count as an atom's unless the density has a maximum there.", "The values leave out spin–orbit coupling.", "The remaining notes are on the crystal's structure and ground state.", "Few compounds of Pa have been made, so a missing competing phase is likelier than usual.", "A partly filled 5f shell has several states in r²SCAN, and a calculation can end in one that is up to 0.1 eV per atom above the lowest, with another gap and another ranking of the magnetic orders.", "The ground state's moments on protactinium and plutonium are the spins alone, without the orbital moments that spin–orbit coupling brings. The real moments on protactinium and plutonium, and their order, may be quite different, or they may vanish.", "r²SCAN puts the filled 5f levels of protactinium and plutonium too high and the empty ones too low, which can close a gap, and then makes its magnetic order unreliable.", "r²SCAN+rVV10 can give a metal moments that are too large, or that the real one lacks, and can choose the wrong order."], "caution": "The crystal's structure or ground state is in some doubt; see the notes after the results.", "values": {"mean_charges_e": {"K": 0.79, "Pa": 2.0, "Pu": 1.6, "Se": -1.3}, "mean_basin_volumes_Å3": {"K": 21.3, "Pa": 22.5, "Pu": 22.6, "Se": 37.7}}, "structure": {"cell": {"a": 7.384, "b": 4.247, "c": 7.984, "beta": 107.8}, "sites": [["K", "1a", 0, 0, 0], ["K", "1e", 0.5, 0.5, 0], ["Pa", "1f", 0, 0.5, 0.5], ["Pu", "1g", 0.5, 0, 0.5], ["Se", "2m", 0.2321, 0, 0.713], ["Se", "2n", 0.2547, 0.5, 0.2862]], "relaxed_in": "r²SCAN+rVV10", "starting_structure": "a calculated one from the Alexandria database"}, "ground_state": {"method": "r²SCAN+rVV10", "program": "our DFT code", "energy_above_hull_meV_per_atom": 16, "magnetic_order": "ferromagnetic", "kind_of_order_is_decided_in_this_method": false}, "notes_on_the_results": {"notes": ["The remaining notes are on the crystal's structure and ground state.", "The magnetic order is undecided, since the lowest states are too close to rank with confidence."]}, "run_times": {"this_property": ["Our DFT code, r²SCAN+rVV10 single point with Bader charges (8 atoms, 432 k-points, spin-polarised): 2.8 min on 16 vCPUs (Intel Xeon)."]}}